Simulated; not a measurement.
{"formula": "CaGeS2", "space_group": "Pmc2_1", "property": "electronic permittivity and Born charges", "method": {"name": "HSE06 perturbation theory, with the ions held, on the structure from r²SCAN", "program": "dft", "known_error": "In our tests of HSE06 on 19 crystals without moments, the electronic permittivity was typically 2% from the measured one, and at worst 35% too low."}, "notes": ["The indices and the reflectance, at normal incidence, hold well below the gap and above the vibrations, and the polarisability is by Clausius and Mossotti's relation. A single permittivity is a mean over directions, and the single index and the reflectance follow from the mean electronic permittivity. The principal indices are listed lowest first, and the birefringence is their spread.", "Tensors have x along a and y in the plane of a and b, and a Born tensor is that of the atom at its site's listed position, with a row for each direction of the field. An element's sites are numbered in the structure's order.", "The structure's stability wasn't tested in HSE06."], "caution": "Some of these results are doubtful; see the notes after them.", "structure": {"cell": {"a": 3.929, "b": 3.971, "c": 10.846}, "sites": [["Ca", "2a", 0, 0.1901, 0], ["Ge", "2b", 0.5, 0.3786, 0.2346], ["S", "2a", 0, 0.2402, 0.7252], ["S", "2b", 0.5, 0.3097, 0.4454]], "relaxed_in": "r²SCAN", "starting_structure": "a calculated one from the Open Quantum Materials Database"}, "values": {"electronic_permittivity": 8.94, "refractive_index": 2.99, "principal_refractive_indices": [2.685, 2.939, 3.312], "birefringence": 0.627, "reflectance_below_the_gap": 0.249, "electronic_polarisability_Å3_per_formula_unit": 14.7, "electronic_permittivity_tensor": [[11.0, 0, 0], [0, 8.64, 0], [0, 0, 7.21]], "born_charges_e": [{"site": "Ca", "mean": 2.65, "tensor": [[2.43, 0, 0], [0, 2.51, -0.17], [0, 0.06, 3.0]]}, {"site": "Ge", "mean": 2.76, "tensor": [[4.33, 0, 0], [0, 2.09, -0.66], [0, -0.61, 1.87]]}, {"site": "S1", "mean": -3.1, "tensor": [[-4.88, 0, 0], [0, -2.72, -0.07], [0, -0.09, -1.71]]}, {"site": "S2", "mean": -2.3, "tensor": [[-1.87, 0, 0], [0, -1.88, 0.22], [0, 0.05, -3.16]]}]}, "ground_state": {"method": "r²SCAN", "program": "dft", "energy_above_hull_meV_per_atom": 87, "magnetic_order": "none"}, "notes_on_the_results": {"notes": ["Those differ slightly, which adds to the error of any difference between the runs, and can by itself fail a check.", "The field's first k-mesh was too coarse, so HSE06's response is from a finer one.", "Where the gap without exact exchange is narrow or closed, as it is here, HSE06's electronic permittivity can be far off.", "The remaining notes are on the crystal's structure and ground state.", "At its size, the gap in r²SCAN is typically 20 to 40% too narrow, by our tests, and can be under half the real one."]}, "run_times": {"this_property": ["HSE06 single point (8 atoms, 50 k-points): 16 s on 16 vCPUs (AMD EPYC).", "HSE06 DFPT permittivity and Born charges with their ground state (8 atoms, 50 k-points): 12 min on 16 vCPUs (Intel Xeon).", "r²SCAN DFPT permittivity and Born charges with their ground state (8 atoms, 50 k-points): 83 s on 4 vCPUs (Intel Xeon).", "r²SCAN DFPT permittivity and Born charges with their ground state (8 atoms, 128 k-points, 1,000-point k-mesh for the density and further k-points of its own for the field's response): 1.7 min on 16 vCPUs (Intel Xeon).", "HSE06 DFPT permittivity and Born charges with their ground state (8 atoms, 200 k-points, further k-points of its own for the field's response): 3.8 min on 32 vCPUs (Intel Xeon).", "Together these used 5.9 vCPU-hours."]}}